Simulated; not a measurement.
{"formula": "Mn2Ni9Ge", "space_group": "P4/mmm", "property": "electric field gradients and quadrupole couplings", "method": {"name": "r²SCAN", "program": "our DFT code", "known_error": "In our tests on 74 crystals, none a known magnet or with a U, 83 quadrupole couplings lay typically 10% from the measured ones, but small ones can be far off, and in four salts with nearly degenerate d orbitals Fe's Mössbauer splittings were mostly 1.6 to 3 times too large."}, "notes": ["The gradients are for atoms at rest. Vzz is the tensor's principal value of largest size. A coupling is the size of eQVzz/h, for the isotope's tabulated quadrupole moment Q (Stone, IAEA, INDC(NDS)-0833, 2021). A site's number counts its element's sites in the structure's order.", "The gradient at Ni1, Ni2, Ni3 and Ni4 is less sure than the known error says. In our repeats of gradients over 0.3 × 10²¹ V/m² that passed our other checks, our DFT code's and VASP's sizes differed by over a quarter at 17 of 48 sites of Ni and 12 of 44 of Ir, against 4% of all others.", "The gradients are those of the magnetic state, whose order, uneven filling of the orbitals or slight distortion can give a site a gradient or an asymmetry that the structure's symmetry forbids. Where it makes a site's atoms differ, the largest is given. An NQR line leaves out the hyperfine field of that order, which would split it.", "The remaining notes are on the crystal's structure and ground state.", "r²SCAN can give a metal moments that are too large, or that the real one lacks, and can choose the wrong order."], "caution": "Some of these results are doubtful; see the notes after them.", "values": {"sites": {"Mn": {"Vzz_1e21_V_per_m2": 0.23, "asymmetry": 0.0, "Vzz_axis": "along c", "isotope": "55Mn", "quadrupole_coupling_size_MHz": 1.83, "highest_NQR_line_MHz": 0.549}, "Ni1": {"Vzz_1e21_V_per_m2": -2.61, "asymmetry": 0.0, "isotope": "61Ni", "quadrupole_coupling_size_MHz": 10.2, "highest_NQR_line_MHz": 5.11}, "Ni2": {"Vzz_1e21_V_per_m2": 1.27, "asymmetry": 0.1, "isotope": "61Ni", "quadrupole_coupling_size_MHz": 4.99, "highest_NQR_line_MHz": 2.5}, "Ni3": {"Vzz_1e21_V_per_m2": 1.46, "asymmetry": 0.0, "isotope": "61Ni", "quadrupole_coupling_size_MHz": 5.71, "highest_NQR_line_MHz": 2.85}, "Ni4": {"Vzz_1e21_V_per_m2": -1.12, "asymmetry": 0.63, "isotope": "61Ni", "quadrupole_coupling_size_MHz": 4.39, "highest_NQR_line_MHz": 2.34}, "Ge": {"Vzz_1e21_V_per_m2": null}}}, "structure": {"cell": {"a": 3.553, "c": 10.592}, "sites": [["Mn", "2g", 0, 0, 0.3336], ["Ni", "1c", 0.5, 0.5, 0], ["Ni", "2e", 0, 0.5, 0.5], ["Ni", "2h", 0.5, 0.5, 0.3313], ["Ni", "4i", 0, 0.5, 0.1649], ["Ge", "1a", 0, 0, 0]], "relaxed_in": "r²SCAN", "starting_structure": "a calculated one from the Alexandria database"}, "ground_state": {"method": "r²SCAN", "program": "our DFT code", "energy_above_hull_meV_per_atom": 6, "magnetic_order": "ferromagnetic"}, "notes_on_the_results": {"notes": ["In 10²¹ V/m², Vzz comes out as +0.17 (asymmetry 0.00) at Ge. That isn't given as a value, since it changes much with the k-points.", "At Mn, a coarser mesh of k-points changes the gradient by 7%.", "By Löwdin's projections, Mn's d orbitals hold 5.71 electrons, and dxy + dx²−y² − (dxz + dyz)/2 − dz² is +0.01, with z along the axis of Vzz. These counts move charge from anions to cations, so they compare only between sites with like neighbours, and to about 0.03 electron. A positive imbalance makes Vzz more positive, but uneven p orbitals, which aren't counted, often outweigh it.", "At Ni1, Ni2, Ni3 and Ni4, a coarser mesh of k-points may change the gradient by up to a quarter, or by 0.04 × 10²¹ V/m² where it is small."]}, "run_times": {"this_property": ["Our DFT code, r²SCAN single point with electric field gradients, 2 runs (12 atoms, spin-polarised): 37 s (726 k-points) and 65 s (1,352 k-points) on 16 vCPUs (AMD EPYC).", "Our DFT code, r²SCAN single point (12 atoms, 726 k-points, spin-polarised): 56 s on 16 vCPUs (AMD EPYC).", "Together these used 42 vCPU-minutes."]}}